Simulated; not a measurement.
{"material": "amorphous SiO₂/largely crystalline HfO₂ with an oxide layer of 75% Sc and 25% Nb", "family": "dipole layers between amorphous silica and largely crystalline hafnia", "design": {"dopant": "Sc", "codopant": "Nb", "share": 25}, "added_cations_1e14_per_cm2": {"Nb": 1.81, "Sc": 5.44}, "method": "Learned potentials made this structure. NEP89 quenched the two films, and PET-MAD relaxed them, and then, with every mass set to 25 u, melted the middle of the stack at 5000 K, held it at 3200 K for 4.5 ps, cooled it to 1400 K in 9 ps and then to 100 K, and relaxed it. r²SCAN at 500 eV (PAW, Γ point, dipole correction) then relaxed it for up to 12 steps, towards 0.12 eV/Å. Atoms tagged 0 stayed where the potentials put them, and those tagged 2 moved as one body. The undoped stacks' and crystalline oxides' values were calculated beforehand in the DFT code, with the same PAW files. A threshold shift is the vacuum step of a blank, which is the same stack with a layer of HfO₂, less this stack's.", "check_against_measurements": "This method missed its check: for six elements, differences between mean shifts were 0.32 V off, where 0.25 was allowed and predicting no change gives 0.44. That supports a large change's direction, and not its size. The other quantities are unchecked. No measured shift was compared for Nb. Measured with Sc alone, in other stacks: −0.05 V for a whole film of its oxide, with fixed charge taken out (Adachi et al., ECS Transactions 11(4), 157, 2007).", "limits": "There is no silicon channel, gate metal or fixed charge, and the layer was put at the interface by hand. The potentials have no explicit long-range electrostatics. PET-MAD's energies favour large dipoles more than r²SCAN's do, so it probably exaggerates differences between layers. The slab's free faces can set its gap. The melt's height is fixed by an assumed volume for each oxide, which the added thickness mostly repeats.", "note": "This is one small glass. Its step scatters from glass to glass by 0.6 to 1.2 V, depending on the layer, so only the mean of many is a prediction. A state's shares are as the DFT code divides it among the atoms, and another division would give other shares.", "zero_of_the_shifts": "The blank only adds HfO₂ to HfO₂, which should shift nothing, yet its vacuum step lies 0.26 ± 0.05 V from that of the stack with no layer, for an unknown cause. So the zero of these shifts is unsure by about that much, and those from the blank were mostly more negative than the measured ones. This layer's mean shift is negative from the blank and positive from the stack with no layer, so the calculation doesn't show which way it moves a threshold.", "threshold_shift_of_all_cells_V": {"mean": -0.209, "standard_error": 0.058, "cells": 128, "mean_from_the_stack_with_no_layer": 0.055}, "r2SCAN": {"vacuum_step_hafnia_less_silica_eV": -1.851, "slab_gap_eV": 3.25, "highest_filled_state_shares": {"O": 0.95, "Si": 0.02, "Hf": 0.01, "Sc": 0.03, "Nb": 0.0}, "lowest_empty_state_shares": {"O": 0.3, "Si": 0.0, "Hf": 0.05, "Sc": 0.01, "Nb": 0.64}, "threshold_shift_V": 0.225, "largest_force_left_eV_per_angstrom": 0.064, "dopants": {"Nb": {"effective_coordination_number": 5.05, "oxygen_bond_angstrom": 1.974, "share_of_its_oxygens_on_Si": 0.1, "share_of_its_oxygens_on_Hf": 0.9}, "Sc": {"effective_coordination_number": 4.9, "oxygen_bond_angstrom": 2.079, "share_of_its_oxygens_on_Si": 0.43, "share_of_its_oxygens_on_Hf": 0.65}}, "Si_O_Si_bridges": 43, "oxygens_on_one_Si": 11, "O_O_bonds": 0}, "structure_from_the_learned_potentials": {"cell_angstrom": [10.5, 10.5, 29.0], "elements": "O Si O O O O O O O O O O O Si Si Si O O Si Si O O O O Si Si O Si Si O Si O Si O O O O Si O Si Si O O O Si O O O O O Si O O O O O O O Si O Si O Si O O Si Si Si Si O O O O Hf O O O Hf O O O Hf O O Hf O O Hf Hf O O Hf O O O O Hf O O O O Hf Hf O Hf O Hf Hf O Hf O O O Hf O O Hf O O Hf O O O Hf Hf O Hf O O O O Hf Hf O O Hf O O O O O Hf O O Sc O Sc O O O Sc Nb Sc O Sc O Nb O O O Sc O O O O O", "tags": "1001100011101111001100100000111001101100011111010110100111100001110011001211212221112211222111111221212222212112122211212211211122122112211122211111111111111111111111", "positions_angstrom": [[5.133, 9.304, 12.888], [8.002, 7.991, 6.038], [7.133, 3.147, 7.409], [7.924, 6.591, 9.459], [1.559, 7.028, 10.571], [8.863, 3.274, 5.502], [6.727, 7.056, 5.652], [1.797, 2.548, 8.488], [2.297, 2.837, 14.56], [4.439, 4.865, 15.874], [3.219, 8.919, 10.368], [3.029, 1.208, 6.574], [9.126, 0.466, 11.285], [5.275, 0.102, 11.922], [0.151, 3.937, 11.279], [4.391, 7.935, 13.26], [7.755, 9.486, 5.377], [6.931, 1.698, 5.153], [4.675, 5.258, 11.914], [2.085, 8.338, 11.346], [6.109, 5.636, 7.785], [7.339, 0.576, 7.513], [10.216, 2.689, 10.347], [2.779, 5.827, 8.39], [5.842, 5.8, 6.198], [6.678, 1.872, 8.28], [9.803, 2.257, 7.957], [6.895, 0.259, 5.954], [4.575, 9.059, 9.52], [4.176, 10.199, 15.684], [0.796, 2.394, 13.982], [10.271, 7.116, 8.17], [10.006, 3.238, 6.639], [5.988, 9.039, 19.108], [5.577, 3.91, 12.244], [5.298, 10.439, 5.956], [3.729, 5.513, 10.644], [7.841, 1.469, 11.304], [10.113, 4.796, 7.085], [2.876, 5.554, 6.79], [8.895, 7.682, 8.828], [7.242, 1.918, 9.826], [8.106, 2.753, 12.31], [0.479, 0.373, 9.423], [10.182, 9.99, 10.543], [1.595, 7.215, 18.034], [8.03, 8.326, 7.623], [1.337, 4.543, 10.364], [1.516, 6.285, 6.205], [5.435, 10.118, 10.372], [4.804, 8.756, 16.119], [4.183, 9.732, 8.122], [4.126, 1.17, 12.262], [0.881, 2.665, 5.99], [4.234, 6.1, 6.067], [9.316, 8.797, 9.9], [0.839, 0.788, 14.373], [2.829, 7.998, 12.77], [2.318, 5.736, 9.95], [3.01, 3.944, 6.597], [10.464, 6.344, 6.746], [6.355, 4.455, 5.382], [4.367, 0.51, 7.16], [0.779, 3.142, 12.569], [0.827, 9.353, 11.521], [6.318, 6.332, 9.267], [2.219, 2.569, 6.908], [7.271, 3.165, 5.797], [0.39, 1.955, 9.092], [5.4, 7.682, 9.304], [9.401, 7.14, 5.74], [5.075, 1.674, 8.062], [9.208, 7.021, 17.934], [9.173, 10.109, 23.42], [9.832, 4.47, 16.923], [9.905, 2.701, 14.778], [5.672, 8.645, 22.026], [7.389, 3.018, 18.377], [2.173, 0.868, 21.84], [2.174, 3.394, 22.028], [7.423, 0.902, 23.795], [7.837, 2.8, 14.465], [1.463, 9.842, 16.522], [6.156, 5.464, 10.624], [7.422, 7.527, 22.316], [3.921, 6.153, 23.787], [8.474, 4.455, 19.373], [3.844, 3.879, 17.603], [2.173, 10.11, 23.421], [3.924, 8.961, 23.847], [9.171, 0.863, 21.836], [5.302, 7.108, 19.054], [7.495, 1.741, 20.135], [7.382, 4.804, 14.184], [7.404, 3.411, 16.391], [9.235, 1.781, 18.013], [9.412, 0.667, 19.738], [3.923, 0.903, 23.791], [2.173, 8.644, 22.029], [4.045, 2.106, 16.644], [5.674, 6.12, 21.834], [2.101, 6.192, 19.736], [3.923, 2.278, 22.32], [9.173, 3.388, 22.031], [5.673, 4.862, 23.416], [7.42, 3.713, 23.846], [3.921, 7.529, 22.318], [2.278, 1.294, 19.777], [7.422, 8.961, 23.843], [2.195, 9.109, 18.118], [4.147, 1.929, 20.278], [0.424, 3.71, 23.846], [9.064, 9.328, 16.539], [5.674, 10.112, 23.42], [9.174, 8.64, 22.028], [0.42, 6.151, 23.796], [0.431, 6.066, 16.758], [8.041, 1.009, 15.471], [9.176, 6.112, 21.835], [5.515, 0.451, 19.67], [2.167, 6.117, 21.837], [3.923, 3.712, 23.846], [0.874, 10.257, 19.289], [9.958, 0.687, 16.022], [0.422, 7.523, 22.321], [3.818, 5.54, 18.926], [0.392, 3.299, 18.106], [3.496, 4.768, 13.07], [0.423, 8.96, 23.847], [7.422, 6.154, 23.787], [6.569, 6.871, 17.369], [2.172, 4.861, 23.419], [7.422, 2.276, 22.321], [2.356, 3.02, 18.799], [0.342, 2.164, 20.148], [0.423, 2.275, 22.32], [5.673, 3.395, 22.025], [5.808, 4.197, 18.146], [8.473, 9.559, 19.103], [0.279, 7.283, 20.283], [5.675, 0.869, 21.839], [9.173, 4.86, 23.42], [0.421, 0.9, 23.791], [6.358, 9.274, 16.387], [2.556, 1.006, 15.803], [6.753, 0.679, 12.193], [5.836, 0.965, 16.053], [1.934, 4.63, 16.917], [3.555, 10.446, 18.895], [4.091, 8.13, 17.447], [4.324, 2.798, 13.332], [9.158, 6.162, 19.721], [2.629, 5.009, 14.848], [6.212, 1.295, 18.031], [7.555, 4.76, 12.077], [3.652, 7.674, 20.172], [7.833, 8.546, 17.66], [7.448, 7.012, 20.039], [1.105, 6.242, 14.983], [0.992, 1.785, 16.895], [6.404, 5.153, 16.081], [0.492, 5.026, 19.305], [9.474, 4.947, 11.636], [5.852, 2.191, 14.466], [4.549, 7.72, 14.881], [5.17, 6.68, 12.605]]}, "structure_after_r2SCAN": {"cell_angstrom": [10.5, 10.5, 29.0], "elements": "O Si O O O O O O O O O O O Si Si Si O O Si Si O O O O Si Si O Si Si O Si O Si O O O O Si O Si Si O O O Si O O O O O Si O O O O O O O Si O Si O Si O O Si Si Si Si O O O O Hf O O O Hf O O O Hf O O Hf O O Hf Hf O O Hf O O O O Hf O O O O Hf Hf O Hf O Hf Hf O Hf O O O Hf O O Hf O O Hf O O O Hf Hf O Hf O O O O Hf Hf O O Hf O O O O O Hf O O Sc O Sc O O O Sc Nb Sc O Sc O Nb O O O Sc O O O O O", "tags": "1001100011101111001100100000111001101100011111010110100111100001110011001211212221112211222111111221212222212112122211212211211122122112211122211111111111111111111111", "positions_angstrom": [[5.268, 9.196, 12.827], [8.002, 7.991, 6.038], [7.133, 3.147, 7.409], [7.922, 6.6, 9.475], [1.606, 7.026, 10.58], [8.863, 3.274, 5.502], [6.727, 7.056, 5.652], [1.797, 2.548, 8.488], [2.364, 2.748, 14.477], [4.505, 4.748, 15.766], [3.25, 8.943, 10.378], [3.029, 1.208, 6.574], [9.162, 0.444, 11.284], [5.346, 0.03, 11.904], [0.159, 3.93, 11.251], [4.478, 7.854, 13.2], [7.755, 9.486, 5.377], [6.931, 1.698, 5.153], [4.73, 5.172, 11.828], [2.129, 8.334, 11.351], [6.109, 5.636, 7.785], [7.339, 0.576, 7.513], [10.232, 2.658, 10.351], [2.779, 5.827, 8.39], [5.842, 5.8, 6.198], [6.678, 1.872, 8.28], [9.803, 2.257, 7.957], [6.895, 0.259, 5.954], [4.594, 9.057, 9.511], [4.26, 10.095, 15.589], [0.857, 2.327, 13.902], [10.271, 7.116, 8.17], [10.006, 3.238, 6.639], [6.086, 8.948, 19.034], [5.629, 3.818, 12.163], [5.298, 10.439, 5.956], [3.734, 5.447, 10.608], [7.88, 1.449, 11.278], [10.113, 4.796, 7.085], [2.876, 5.554, 6.79], [8.895, 7.682, 8.828], [7.258, 1.915, 9.819], [8.159, 2.732, 12.271], [0.491, 0.355, 9.405], [10.219, 9.97, 10.538], [1.693, 7.136, 17.958], [8.03, 8.326, 7.623], [1.313, 4.55, 10.318], [1.516, 6.285, 6.205], [5.498, 10.098, 10.341], [4.893, 8.662, 16.04], [4.183, 9.732, 8.122], [4.165, 1.047, 12.287], [0.881, 2.665, 5.99], [4.234, 6.1, 6.067], [9.336, 8.781, 9.909], [0.897, 0.709, 14.257], [2.904, 7.976, 12.757], [2.324, 5.722, 9.94], [3.01, 3.944, 6.597], [10.464, 6.344, 6.746], [6.355, 4.455, 5.382], [4.367, 0.51, 7.16], [0.82, 3.167, 12.543], [0.863, 9.342, 11.523], [6.322, 6.327, 9.253], [2.219, 2.569, 6.908], [7.271, 3.165, 5.797], [0.397, 1.94, 9.081], [5.39, 7.663, 9.309], [9.401, 7.14, 5.74], [5.075, 1.674, 8.062], [9.291, 6.914, 17.847], [9.262, 9.974, 23.335], [9.932, 4.371, 16.813], [9.964, 2.597, 14.711], [5.762, 8.51, 21.941], [7.46, 2.929, 18.286], [2.262, 0.733, 21.755], [2.263, 3.258, 21.943], [7.513, 0.767, 23.71], [7.898, 2.736, 14.404], [1.565, 9.75, 16.43], [6.154, 5.402, 10.57], [7.511, 7.391, 22.231], [4.011, 6.018, 23.702], [8.594, 4.33, 19.274], [3.914, 3.778, 17.493], [2.263, 9.975, 23.336], [4.013, 8.826, 23.762], [9.26, 0.727, 21.752], [5.381, 7.029, 18.95], [7.569, 1.626, 20.051], [7.417, 4.742, 14.122], [7.515, 3.368, 16.327], [9.307, 1.686, 17.921], [9.499, 0.575, 19.642], [4.013, 0.768, 23.706], [2.263, 8.508, 21.944], [4.101, 1.998, 16.541], [5.763, 5.984, 21.75], [2.206, 6.085, 19.636], [4.012, 2.143, 22.235], [9.262, 3.253, 21.946], [5.762, 4.727, 23.331], [7.509, 3.577, 23.761], [4.011, 7.394, 22.233], [2.37, 1.205, 19.679], [7.511, 8.825, 23.758], [2.277, 9.029, 18.032], [4.231, 1.827, 20.194], [0.514, 3.574, 23.761], [9.151, 9.228, 16.427], [5.763, 9.976, 23.335], [9.264, 8.504, 21.943], [0.51, 6.016, 23.711], [0.526, 5.975, 16.682], [8.086, 0.934, 15.4], [9.266, 5.977, 21.75], [5.611, 0.361, 19.577], [2.257, 5.982, 21.752], [4.013, 3.577, 23.761], [0.952, 10.17, 19.189], [10.014, 0.604, 15.908], [0.512, 7.388, 22.236], [3.903, 5.457, 18.801], [0.451, 3.197, 18.006], [3.56, 4.675, 12.994], [0.513, 8.824, 23.762], [7.512, 6.018, 23.702], [6.664, 6.779, 17.29], [2.262, 4.726, 23.334], [7.511, 2.14, 22.236], [2.431, 2.925, 18.698], [0.43, 2.058, 20.071], [0.513, 2.139, 22.235], [5.762, 3.26, 21.94], [5.871, 4.085, 18.056], [8.58, 9.462, 18.998], [0.366, 7.168, 20.198], [5.765, 0.734, 21.754], [9.262, 4.725, 23.335], [0.51, 0.765, 23.706], [6.442, 9.178, 16.311], [2.619, 0.901, 15.682], [6.8, 0.661, 12.181], [5.898, 0.875, 15.964], [2.031, 4.552, 16.806], [3.647, 10.358, 18.798], [4.186, 8.045, 17.373], [4.392, 2.726, 13.28], [9.262, 6.057, 19.633], [2.684, 4.929, 14.752], [6.288, 1.205, 17.937], [7.578, 4.745, 12.038], [3.736, 7.566, 20.092], [7.931, 8.452, 17.557], [7.554, 6.901, 19.958], [1.17, 6.173, 14.902], [1.059, 1.695, 16.778], [6.461, 5.072, 15.994], [0.589, 4.951, 19.17], [9.488, 4.945, 11.612], [5.922, 2.144, 14.42], [4.651, 7.613, 14.816], [5.223, 6.585, 12.545]]}, "run_times": ["melt and quench of 2 cells with the learned potential PET-MAD, 64 runs (166 atoms): 2,977 to 4,756 s each on 4 vCPUs (AMD EPYC, Intel Xeon).", "r²SCAN relaxation, 128 runs (166 atoms): 106 to 1,069 s each on 16 vCPUs (AMD EPYC, Intel Xeon).", "HSE06 single point, 4 runs (166 atoms): 467 to 502 s each on 16 vCPUs (AMD EPYC)."]}